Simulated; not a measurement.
{"formula": "SiTe2", "space_group": "P-3m1", "property": "phonon spectrum", "method": {"name": "harmonic phonons by finite displacements in r²SCAN+rVV10", "program": "The DFT code for the forces and phonopy 4.13 for the interpolation, with our own scripts for the force constants and sums", "known_error": "In our tests on crystals that r²SCAN makes metals without moments, the entropy at 298 K was typically 2% from the measured one and at worst 13% too low (13 crystals), the highest optical frequency at Γ, without any longitudinal shift, typically 4% and at worst 14% (14), and the zone's boundary wasn't tested."}, "notes": ["The force constants are from frozen waves at 8 distinct wavevectors, on a superlattice that is at least 13 Å across. The softest waves were calculated again with more k-points.", "The electrons are smeared by 0.15 eV, which weakens any anomaly that comes from the Fermi surface.", "The sums over the modes are given whether or not the crystal survives to each temperature, and leave out anharmonicity, thermal expansion and the electrons' part.", "The k-points can move a metal's low modes far: in our tests a denser mesh raised one by half in one metal, and made a large imaginary one real in another.", "An instability that the Fermi surface causes between the calculated wavevectors could be missed, as could a weak one to a uniform strain.", "The Debye temperature is that of a Debye spectrum with the same mean frequency, and can lie far from the usual one, which rests on the sound waves.", "Wavevectors q are in the reciprocal axes of the conventional cell.", "The values leave out spin–orbit coupling.", "The remaining notes are on the crystal's structure and ground state.", "A real form can lie above another if it is made at high pressure or temperature. DFT can also misrank two forms, as r²SCAN puts rutile above anatase, and hcp Co above bcc."], "caution": "Some of these results are doubtful; see the notes after them.", "structure": {"cell": {"a": 3.788, "c": 6.74}, "sites": [["Si", "1a", 0, 0, 0], ["Te", "2d", "1/3", "2/3", 0.2386]], "relaxed_in": "r²SCAN+rVV10", "starting_structure": "a calculated one from the Materials Project"}, "values": {"has_imaginary_modes": false, "highest_frequency_cm-1": 332, "optical_frequencies_at_gamma_cm-1": [82, 82, 150, 214, 214, 327], "frequencies_at_zone_boundary_cm-1": {"A": [20, 20, 37, 78, 78, 143, 216, 216, 332], "L": [60, 74, 80, 94, 121, 126, 224, 226, 318], "M": [65, 72, 77, 104, 119, 123, 223, 227, 318]}, "dispersion_cm-1": {"(ζ, 0, 0)": {"ζ = 0": [0, 0, 0, 82, 82, 150, 214, 214, 327], "ζ = 1/8": [16, 26, 49, 85, 99, 145, 214, 235, 289], "ζ = 1/4*": [33, 58, 84, 92, 115, 138, 219, 256, 281], "ζ = 3/8*": [63, 64, 83, 101, 119, 129, 224, 230, 307], "ζ = 1/2": [65, 72, 77, 104, 119, 123, 223, 227, 318]}, "(ζ, ζ, 0)": {"ζ = 0": [0, 0, 0, 82, 82, 150, 214, 214, 327], "ζ = 1/6": [42, 64, 91, 101, 113, 135, 220, 253, 280], "ζ = 1/4*": [61, 90, 103, 110, 112, 123, 213, 245, 289], "ζ = 1/3": [63, 109, 109, 112, 115, 115, 204, 267, 267], "ζ = 1/2": [65, 72, 77, 104, 119, 123, 223, 227, 318]}, "(0, 0, ζ)": {"ζ = 0": [0, 0, 0, 82, 82, 150, 214, 214, 327], "ζ = 1/8*": [7, 7, 14, 81, 81, 149, 214, 214, 328], "ζ = 1/4*": [14, 14, 26, 80, 80, 146, 215, 215, 330], "ζ = 3/8*": [18, 18, 34, 78, 78, 144, 215, 215, 331], "ζ = 1/2": [20, 20, 37, 78, 78, 143, 216, 216, 332]}}, "density_of_states": {"bin_width_cm-1": 20, "percent_of_modes": [1, 3, 5, 13, 16, 16, 11, 1, 0, 0, 7, 9, 6, 2, 6, 4, 0]}, "mean_frequency_cm-1": 145, "mean_frequency_by_element_cm-1": {"Si": 239, "Te": 98}, "debye_temperature_of_the_mean_frequency_K": 278, "widest_gap_cm-1": 54, "branch_groups": [{"branches": 6, "range_cm-1": [0, 150], "kinetic_energy_percent": {"Te": 96}}, {"branches": 3, "range_cm-1": [204, 332], "kinetic_energy_percent": {"Si": 93}}], "zero_point_energy_meV_per_atom": 26.9, "vibrational_free_energy_meV_per_atom": {"50 K": 26, "100 K": 20, "200 K": -4, "298 K": -39, "600 K": -191, "1000 K": -452}, "vibrational_entropy_J_per_K_mol_atoms": {"50 K": 6.3, "100 K": 15.8, "200 K": 29.8, "298 K": 39.0, "600 K": 56.0, "1000 K": 68.6}, "isochoric_heat_capacity_J_per_K_mol_atoms": {"50 K": 10.0, "100 K": 17.4, "200 K": 22.3, "298 K": 23.7, "600 K": 24.6, "1000 K": 24.8}, "isochoric_specific_heat_at_298_K_J_per_g_K": 0.251, "mean_on_site_force_constant_N_per_m": {"Si": 100, "Te": 84}, "rms_displacement_along_one_axis_at_298_K_Å": null, "rms_displacement_along_one_axis_at_0_K_Å": null, "rms_displacement_by_axis_at_298_K_Å": null}, "ground_state": {"method": "r²SCAN+rVV10", "program": "dft", "energy_above_hull_meV_per_atom": 121, "magnetic_order": "none"}, "notes_on_the_results": {"notes": ["No mode is imaginary at the wavevectors that were calculated. Between them the interpolation dips to 15i cm⁻¹ in a few modes, which is probably its own error. Calculated directly at q = (1/8, 0, 0), where it gave 15i, the lowest mode is 16 cm⁻¹.", "The zone's boundary is listed only where a wave doubles the cell. The softest mode there has 89% of its kinetic energy on Te and 11% on Si, and moves the atoms mostly perpendicular to c.", "The displacements are unsettled and may be far off, and the sums at 50 to 200 K are less sure than the rest, since they rest on the longest waves, which the interpolation makes too soft.", "The dispersion's lines are in the reciprocal axes of the conventional cell, and run from Γ up to the wave that doubles the primitive cell. A point with * is interpolated, which is least sure for the lowest branches, and can make a real mode imaginary. Here the interpolation may well make the lowest modes too soft.", "The remaining notes are on the crystal's structure and ground state.", "The crystal lies 121 meV per atom above another structure of this formula, one built by analogy with a form of SiS₂, in space group P2_1/c, whose strongest bonds, judged by their lengths, form a three-dimensional network."]}, "run_times": {"this_property": ["r²SCAN+rVV10 single point, 3 runs (3 atoms): from 12 s (1,944 k-points) to 24 s (1,792 k-points) on 4 vCPUs (AMD EPYC), summing to 57 s.", "r²SCAN+rVV10 single point, 28 runs: from 12 s (3 atoms, 1,944 k-points) to 2.4 min (18 atoms, 324 k-points) on 16 vCPUs (AMD EPYC), summing to 25 min.", "phonopy, phonon spectrum and thermal properties from given force constants (3 atoms): 2 s on 4 vCPUs (AMD EPYC).", "phonopy, phonon density of states from given force constants (3 atoms): 2 s on 4 vCPUs (AMD EPYC).", "phonopy, phonon dispersion from given force constants (3 atoms): 2 s on 4 vCPUs (AMD EPYC).", "Together these used 6.7 vCPU-hours."]}}